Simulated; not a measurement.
{"formula": "Rb2UO2Se2", "space_group": "C2/m", "property": "spin–orbit splittings at the band edges", "method": {"name": "r²SCAN with spin–orbit coupling", "program": "dft", "known_error": "In our tests on 11 semiconductors with no atom heavier than tellurium, r²SCAN's split-off energies were typically 5% under the measured ones (in Carrier and Wei, arXiv:cond-mat/0403409), while its gaps are usually too narrow, and its spin splittings have had only one test against measurement (Sakano et al., arXiv:1205.3005)."}, "notes": ["The bands, and so the gap, were made self-consistent with spin–orbit coupling, with no atom moved.", "The crystal has an inversion, which with time reversal keeps every level twofold, so no band's spins are split.", "Coordinates of k are in the reciprocal axes of the conventional cell.", "The remaining notes are on the crystal's structure and ground state.", "The gap in r²SCAN+rVV10 is typically 20 to 30% too narrow, by our tests.", "With spin–orbit coupling a gap in r²SCAN+rVV10 is usually too narrow, so it needn't be nearer the real one than the gap without."], "structure": {"cell": {"a": 13.059, "b": 4.236, "c": 7.732, "beta": 120.48}, "sites": [["Rb", "4i", 0.1804, 0, 0.7055], ["U", "2a", 0, 0, 0], ["O", "4i", 0.1557, 0, 0.0688], ["Se", "4i", 0.4559, 0, 0.724]], "relaxed_in": "r²SCAN+rVV10", "starting_structure": "a guess, made by putting other elements into another crystal's structure, and relaxing or resizing it with learned potentials"}, "values": {"r²SCAN_gap_without_the_coupling_eV": 1.41, "r²SCAN_gap_with_the_coupling_eV": 1.1, "valence_top_at": "zone-boundary point k = (0, 0, 0.5)", "conduction_bottom_at": "zone-boundary point k = (0.5, 0.5, 0)", "valence_spin_splitting_meV": 0, "valence_spin_splitting_coefficient_α_eV_Å": 0, "conduction_spin_splitting_meV": 0, "conduction_spin_splitting_coefficient_α_eV_Å": 0}, "ground_state": {"method": "r²SCAN+rVV10", "program": "dft", "energy_above_hull_meV_per_atom": 0, "magnetic_order": "none"}, "notes_on_the_results": {"notes": ["Without the coupling, the conduction edge at the zone-boundary point k = (0.5, 0.5, −0.5) has three levels within 134 meV. With it, the second pair of levels there lies 457 meV higher than the first, and the third 851 meV higher. The closest fit to one threefold level has a split-off energy of 647 meV. That doesn't count as a value, since they may be unrelated f levels of U.", "Without the coupling, the valence edge isn't a threefold level that lies clear of the other bands, so it gets no split-off energy."]}, "run_times": {"this_property": ["r²SCAN single point, 2 runs (7 atoms): 7 s (48 k-points) and 11 s (225 k-points) on 4 vCPUs (AMD EPYC).", "r²SCAN single point with band energies, 3 runs (7 atoms, 48 k-points): from 8 s (bands at 11 k-points) to 16 s (bands at 107 k-points) on 4 vCPUs (AMD EPYC), summing to 35 s.", "r²SCAN+SOC single point with band energies (7 atoms, 48 k-points, with a search for the band edges over many further k-points): 8 s on 16 vCPUs (AMD EPYC).", "Together these used 5.7 vCPU-minutes."]}}